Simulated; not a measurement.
{"formula": "DyBi2O4I", "space_group": "P4/mmm", "property": "point defect", "of": {"defect": "I vacancy"}, "method": {"name": "DD-RSH-CAM supercell at one k-point, with the atoms held where r²SCAN left them after a search in PBEsol, and corrected for its size", "program": "VASP 6.6.1, with our DFT code for the band gap and the permittivities, and pydefect 0.10.1 for the correction", "known_error": "Seven anion vacancies' levels were 0.2 eV from measured ones on average."}, "notes": ["Charges from +1 to −1 were calculated, in a supercell of 64 atoms whose images lie 11.1 Å apart. There, at one mean-value k-point, away from Γ, VASP relaxed five defect structures with PBEsol, and then, with r²SCAN, the best at each charge that the defect held. A relaxation stops, often at its first step in the second functional, once it is predicted to gain under 4 meV more in the first or 8 meV in the second, and that gain is counted. One that runs out of steps may have up to 50 meV left. The size correction (after Kumagai and Oba) uses a static permittivity of 18 to 29 by axis.", "The remaining notes are on the crystal's structure and ground state.", "Dy is calculated as trivalent, with its 4f electrons held in the core, so their moment and levels are left out. Its PAW file is pslibrary's, regenerated with an added f projector that was set by agreement with VASP.", "The gap in r²SCAN is typically 20 to 30% too narrow, by our tests.", "With spin–orbit coupling a gap in r²SCAN is usually too narrow, so it needn't be nearer the real one than the gap without.", "The ground state's values with spin–orbit coupling are our DFT code's without it, plus the changes that VASP finds in r²SCAN, since our DFT code can't add it with our PAW files that hold 4f electrons in the core."], "caution": "Some of these results are doubtful; see the notes after them.", "values": {"host_band_gap_eV": 2.6, "stable_charges": [1, 0], "transition_levels": [{"charges": "+1/0", "above_valence_band_eV": 2.6, "below_conduction_band_eV": 0.0, "kind": "shallow donor"}]}, "structure": {"cell": {"a": 3.907, "c": 9.677}, "sites": [["Dy", "1a", 0, 0, 0], ["Bi", "2h", 0.5, 0.5, 0.2543], ["O", "4i", 0, 0.5, 0.1414], ["I", "1b", 0, 0, 0.5]], "relaxed_in": "r²SCAN", "starting_structure": "a measured one from the Crystallography Open Database"}, "ground_state": {"method": "r²SCAN", "program": "our DFT code", "energy_above_hull_meV_per_atom": 0, "magnetic_order_without_4f_moments": "none"}, "notes_on_the_results": {"notes": ["VASP then ran DD-RSH-CAM on two of the defect's structures and on the perfect cell, with the atoms held. Those are the states that were stable in r²SCAN or might become so, and the hybrid hasn't tested any other charge. The valence-band top is the perfect cell's highest level, moved by r²SCAN's step from its k-point to the true top, and the gap of 2.6 eV is DD-RSH-CAM's by our DFT code. These values leave out spin–orbit coupling, which narrows the ground state's gap by 0.36 eV. The 4f electrons of Dy are held in the core, so any band edge, level or trapping that they would bring is left out. DD-RSH-CAM's share of exact exchange falls from 100% at short range to 17% at long range, which is the inverse of the crystal's electronic permittivity, and is half way between at 0.4 Å.", "As the Fermi level rises through the gap, the defect's charge goes from +1 to 0. (+1/0) is shallow: no deeper state of its electron was found, and a hydrogen-like model with a calculated band mass of 0.24 free-electron masses binds it by under 0.01 eV. No negative state was found to be stable in the gap.", "Counting from the valence-band top, the study from r²SCAN's energies, in HSE06's gap of 2.2 eV, has (+1/0) shallow, under 0.01 eV from the conduction-band bottom by a hydrogen-like model.", "At a charge of +1, its 8 nearest Bi (at first 3.65 Å away) move about 0.05 Å outwards, its 4 nearest I (at first 3.91 Å away) move about 0.2 Å inwards, and its 8 nearest O (at first 3.98 Å away) move by under 0.05 Å on average.", "In DD-RSH-CAM some of the charge is in a band at a charge of 0, so that state is left out.", "These further numbers aren't settled. A state at a charge of 0 isn't counted, since some of the charge is in a band. If it is counted, then by DD-RSH-CAM's own states, at +1 and 0, (+1/0) lies 0.13 eV inside the conduction band. The energy of so spread an electron depends on the cell. At its one k-point, the perfect crystal's lowest empty level lies 0.69 eV above the conduction-band bottom, and the electron gains up to 0.29 eV by exchange with itself.", "A shallow level's depth isn't the hybrid's own, since the model takes its mass and permittivity from the study in r²SCAN. In our tests on nine oxides of Zn, Cd or main-group metals, DD-RSH-CAM's gap was always wider than the measured one, by 0.7 eV on average. So this gap may be too wide, and levels may lie nearer one edge or both than is given.", "The remaining notes are on the crystal's structure and ground state.", "The ground state's band edges weren't searched for again with spin–orbit coupling, so its gap with that may be too wide."]}, "run_times": {"this_property": ["Our DFT code, r²SCAN DFPT permittivity and Born charges with their ground state (8 atoms, 100 k-points, 400-point k-mesh for the field's response in a reduced basis, 864-point k-mesh for the sum of the electric susceptibility): 2.3 min on 4 vCPUs (AMD EPYC).", "Our DFT code, RPA@r²SCAN dielectric matrix at one q-point with its ground state (8 atoms, 4 k-points, 1,326 empty bands, 150 eV screening cutoff): 19 s on 16 vCPUs (AMD EPYC).", "Our DFT code, DD-RSH-CAM single point (8 atoms, 64 k-points): 25 s on 16 vCPUs (AMD EPYC).", "Our DFT code, DD-RSH-CAM's screened stand-in single point with band energies (8 atoms, 64 k-points, bands at 1 k-point): 40 s on 16 vCPUs (AMD EPYC).", "Our DFT code, r²SCAN single point, 2 runs (8 atoms): 6 s (64 k-points) and 8 s (256 k-points) on 4 vCPUs (AMD EPYC).", "Our DFT code, HSE06 single point with band energies (8 atoms, 64 k-points, bands at 1 k-point): 21 s on 16 vCPUs (AMD EPYC).", "Our DFT code, r²SCAN single point with band energies (8 atoms, 128 k-points, bands at 4 k-points): 7 s on 4 vCPUs (AMD EPYC).", "Our DFT code, r²SCAN DFPT Γ-point phonons, permittivity and Born charges with their ground state (8 atoms, 100 k-points, 400-point k-mesh for the field's response in a reduced basis, 864-point k-mesh for the sum of the electric susceptibility): 1.9 min on 16 vCPUs (AMD EPYC).", "pydefect, finite-size charge corrections, 5 runs: 2 s each on 4 vCPUs, summing to 10 s.", "Its runs, timed or not, include those on the perfect crystal, and the semilocal search for the defect's structures."]}}